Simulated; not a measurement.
{"formula": "Ba3P2Se8", "space_group": "P2_1/c", "property": "point defect", "of": {"defect": "Pm on Ba's site", "site": ["Ba", "4e", 0.0783, 0.0083, 0.1478]}, "method": {"name": "r²SCAN+rVV10 supercell at one k-point, searched from several starting structures in PBEsol, corrected for its size, and set against HSE06's band edges, with the 4f electrons of Pm held in the core, as many as Pm³⁺ has", "program": "VASP 6.6.1, with our DFT code for the band edges and the permittivity, and pydefect 0.10.1 for the correction", "known_error": "This sort of defect wasn't checked systematically, but donors' levels deeper than 0.1 eV were 0.4 eV from measured ones on average, and anion vacancies' 0.6 eV; any level at which the 4f shell of Pm gains or loses an electron is missing, and so is any charge that needs one; formation energies were 0.5 eV off for Schottky and Frenkel pairs, nearly all in halides, and a like calculation of neutral oxygen vacancies was 0.8 eV off."}, "notes": ["Charges from +1 to −1 were calculated, in a supercell of 104 atoms whose images lie 13.8 Å apart. There, at one mean-value k-point, away from Γ, VASP relaxed 13 defect structures with PBEsol, and then, with r²SCAN+rVV10, the best at each charge that the defect held. A relaxation stops, often at its first step in the second functional, once it is predicted to gain under 4 meV more in the first or 8 meV in the second, and that gain is counted. One that runs out of steps may have up to 50 meV left. The size correction (after Kumagai and Oba) uses a static permittivity of 11.2 to 13.6 by axis. Of three sites it is on the one that is lowest at a charge of +1, by 0.09 and 0.10 eV in PBEsol. Its other charges were started only there, and on another site its levels may differ.", "This Pm has its usual valence at a charge of +1, so at −1 the last electrons may be trapped on the host's atoms beside it. Only the nearest neighbours are listed, so longer bonds may be left out.", "The remaining notes are on the crystal's structure and ground state.", "The gap in r²SCAN+rVV10 is typically 20 to 30% too narrow, by our tests."], "caution": "Some of these results are doubtful; see the notes after them.", "values": {"host_band_gap_eV": 2.04, "stable_charges": [1, -1], "further_charges_may_be_stable": true, "transition_levels": [{"charges": "+1/-1", "above_valence_band_eV": 1.74, "below_conduction_band_eV": 0.29}], "formation_energy_with_fermi_level_at_valence_band_top_eV": {"+1": 0.16, "-1": 3.64}, "formation_energy_with_fermi_level_in_mid_gap_eV": 1.17, "growth_for_these_energies": {"favours_the_defect": "most", "chemical_potentials_from_elements_at_0_K_eV": {"Pm": -5.46, "Ba": -4.65}, "in_equilibrium_with": ["the phases into which the crystal would decompose, in its place", "solid BaSe from the Materials Project", "solid BaSe₃ from the Materials Project", "solid PmSe₂ from the Materials Project"]}}, "structure": {"cell": {"a": 18.019, "b": 6.888, "c": 12.241, "beta": 89.69}, "sites": [["Ba", "4e", 0.0783, 0.0083, 0.1478], ["Ba", "4e", 0.2545, 0.0682, 0.4719], ["Ba", "4e", 0.4231, 0.516, 0.3271], ["P", "4e", 0.1389, 0.5459, 0.3326], ["P", "4e", 0.3619, 0.0206, 0.1673], ["Se", "4e", 0.0695, 0.716, 0.8975], ["Se", "4e", 0.0908, 0.2309, 0.8927], ["Se", "4e", 0.1248, 0.5472, 0.1537], ["Se", "4e", 0.2486, 0.5856, 0.409], ["Se", "4e", 0.2513, 0.1429, 0.2005], ["Se", "4e", 0.3781, 0.7345, 0.0913], ["Se", "4e", 0.4199, 0.0098, 0.326], ["Se", "4e", 0.421, 0.2345, 0.0646]], "relaxed_in": "r²SCAN+rVV10", "starting_structure": "a calculated one from the Materials Project"}, "ground_state": {"method": "r²SCAN+rVV10", "program": "our DFT code", "energy_above_hull_meV_per_atom": 7, "magnetic_order": "none"}, "notes_on_the_results": {"notes": ["Aligned by the mean electrostatic potential, HSE06's valence-band top lies 0.31 eV below r²SCAN+rVV10's, and its conduction-band bottom 0.25 eV above r²SCAN+rVV10's, whose gap is 1.48 eV with the supercell's settings. Unless it is said below, a deep level stays put while those edges move, so its depth changes by that edge's shift.", "The level (+1/−1) is where those two charges cross, but the charge 0 may be stable between them, since the search for a trapped electron found only one that has at most a quarter of its orbital on any one atom, and whose depth this method can't give. The charge of −1 may not be stable at all, since the state at a charge of 0 may lie lower.", "At a charge of +1, it has 8 Se at 3.02 to 3.43 Å and 1 P at 3.69 Å, where Ba had 9 Se at 3.29 to 3.81 Å and 1 P at 3.93 Å (of which 1 Se is now 4.35 Å away), and lies 0.4 Å off the site. At a charge of −1, it has 8 Se at 2.87 to 3.47 Å and 1 P at 3.77 Å, where Ba had 9 Se at 3.29 to 3.81 Å and 1 P at 3.93 Å (of which 1 Se is now 4.60 Å away), and lies 0.5 Å off the site, and one Se atom has moved 1.0 Å off its site.", "These energies put the crystal 7 meV per atom above its competing phases of other formulas, which is within the functional's error, so it is taken as level with them, which narrows the chemical potentials' range or fixes them.", "The 4f electrons of Pm are held in the core, so any band edge, level or trapping that they would bring is left out. At a charge of −1 the extra electrons spread widely from each of the search's usual starting structures that settled in PBEsol, whose conduction band lies too low. So four distorted starting structures were relaxed again at a k-point where that band lies 0.22 eV higher. The lowest structure that kept those electrons localised was relaxed in r²SCAN+rVV10 at the usual k-point, and kept them there too.", "These further numbers aren't settled. A state at a charge of 0 isn't counted, since a carrier might trap itself more deeply. If it is counted, then by r²SCAN+rVV10's own states, at +1, 0 and −1, (+1/0) lies 0.10 eV inside the conduction band. A carrier in a wide orbital is counted from its band edge there, and moves with it from r²SCAN to HSE06. The energy of an electron in a wide orbital depends on the cell. At its one k-point, the perfect crystal's lowest empty level lies 0.23 eV above the conduction-band bottom. At a charge of 0 the search for a trapped electron found one that is bound by 0.13 eV, but only 16% of it lies on its leading atom. The distortion that traps the electron costs 0.41 eV, so that its light would peak at 1.49 eV.", "The remaining notes are on the crystal's structure and ground state.", "Learned potentials relaxed some other structures of this formula and put them higher, and DFT didn't calculate them, so one may still be lower."]}, "run_times": {"this_property": ["Our DFT code, r²SCAN single point, 2 runs (52 atoms): 12 s (8 k-points) and 31 s (30 k-points) on 16 vCPUs (AMD EPYC).", "Our DFT code, r²SCAN single point with band energies, 3 runs (52 atoms): from 19 s (8 k-points, bands at 5 k-points) to 51 s (8 k-points, bands at 32 k-points) on 16 vCPUs (AMD EPYC), summing to 1.7 min.", "Our DFT code, HSE06 single point (52 atoms, 4 k-points): 7.3 min on 32 vCPUs (AMD EPYC).", "Our DFT code, r²SCAN DFPT Γ-point phonons, permittivity and Born charges with their ground state (52 atoms, 12 k-points, further k-points of its own for the field's response): 15 min on 16 vCPUs (AMD EPYC).", "pydefect, finite-size charge corrections, 20 runs: 2 to 7 s each on 4 vCPUs, summing to 57 s.", "Its runs, timed or not, include those on the perfect crystal, and any on an element, but not those behind its hull of competing phases."]}}